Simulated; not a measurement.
{"material": "amorphous Hf₅₄Al₂₃Si₂₃ oxynitride with 50% N", "nominal_atomic_percent": {"Al": 9.17, "Hf": 21.53, "N": 30.06, "O": 30.06, "Si": 9.17}, "how_its_cells_were_made": "The learned potential PET-MAD-S 1.6 cooled 6 melts of about 98 atoms (starting temperature 4200 to 4500 K) at 92 to 98 K/ps, with its pressure corrected to DFT's, to 45% of their starting temperature, and then to 300 K in a few ps. VASP, in r²SCAN+rVV10 without spin, then relaxed each glass's atoms and volume at 0 K. Springs kept the hot anions from pairing. So fast a quench leaves more disorder than a real glass has, and the composition may really crystallise or unmix.", "cell": "Number 1 of 6. One cell's values scatter about the glass's.", "atoms_in_the_cell": {"Al": 9, "Hf": 21, "N": 29, "O": 30, "Si": 9}, "structure": {"method": "A learned potential's quench, last relaxed in r²SCAN+rVV10 by our DFT code.", "cubic_cell_side_angstrom": 10.629, "positions_angstrom": {"Al": [[5.62, 6.08, 7.93], [3.09, 1.26, 5.39], [7.52, 8.56, 0.11], [6.2, 2.07, 4.99], [8.34, 3.05, 0.51], [9.05, 8.74, 7.64], [3.44, 6.88, 2.15], [9.92, 10.33, 1.82], [5.46, 10.13, 3.64]], "Hf": [[8.68, 10.31, 5.1], [0.48, 7.68, 3.4], [0.15, 5.1, 1.52], [4.11, 8.61, 9.75], [5.34, 4.09, 2.85], [2.28, 4.81, 3.95], [3.87, 3.9, 6.66], [1.99, 2.43, 1.77], [10.27, 5.11, 6.41], [0.84, 3.73, 9.18], [6.07, 0.8, 10.29], [0.22, 1.26, 6.96], [5.81, 10.17, 6.89], [3.15, 1.21, 8.49], [7.98, 2.54, 8.15], [8.59, 6.11, 9.09], [5.33, 6.94, 4.59], [7.19, 4.58, 5.89], [5.01, 3.73, 9.69], [9.85, 2.45, 3.49], [7.95, 7.72, 2.79]], "N": [[6.96, 5.65, 3.75], [2.03, 0.29, 6.57], [5.54, 4.22, 7.72], [10.24, 9.73, 6.6], [6.62, 2.47, 3.24], [9.71, 2.73, 10.01], [4.22, 8.5, 5.76], [8.73, 0.6, 3.11], [8.45, 4.65, 7.61], [1.72, 6.25, 2.32], [9.24, 0.96, 8.2], [6.51, 5.98, 9.47], [9.54, 6.31, 2.78], [5.33, 4.65, 0.89], [9.84, 7.01, 7.52], [7.09, 7.09, 1.09], [6.46, 0.25, 5.07], [4.25, 7.22, 8.29], [3.77, 0.13, 4.13], [0.55, 8.86, 1.81], [4.14, 5.74, 3.45], [8.86, 3.85, 2.07], [1.6, 8.87, 4.7], [0.87, 3.66, 2.93], [1.85, 8.07, 7.3], [4.36, 1.78, 10.19], [10.39, 10.44, 10.6], [1.19, 1.56, 8.98], [9.08, 4.32, 4.82]], "O": [[0.48, 1.19, 2.32], [10.0, 5.32, 10.24], [4.32, 1.66, 6.69], [4.4, 7.12, 0.62], [0.92, 5.83, 5.02], [3.5, 5.88, 6.13], [0.64, 7.83, 9.76], [4.27, 10.11, 8.37], [5.98, 9.38, 10.27], [3.81, 8.35, 3.1], [1.67, 3.84, 0.39], [5.33, 3.69, 5.11], [0.3, 3.36, 7.12], [3.05, 3.4, 8.48], [2.47, 9.47, 10.45], [6.32, 6.43, 6.33], [7.68, 1.41, 0.87], [6.02, 0.1, 2.08], [2.56, 3.01, 5.24], [3.54, 3.15, 2.73], [7.36, 2.54, 6.24], [6.34, 8.51, 3.79], [9.29, 8.69, 4.12], [1.22, 5.57, 8.22], [9.84, 1.45, 5.24], [8.42, 9.22, 1.46], [8.38, 8.26, 9.25], [6.54, 0.86, 8.32], [6.94, 2.98, 9.89], [7.57, 9.24, 6.77]], "Si": [[3.21, 9.18, 4.41], [3.38, 7.43, 6.86], [0.87, 9.14, 0.16], [10.24, 1.13, 9.6], [5.88, 6.19, 0.41], [0.77, 7.15, 8.27], [1.24, 9.36, 6.29], [7.26, 1.13, 2.45], [8.53, 5.02, 3.34]]}}, "density": {"method": "The volume that VASP's r²SCAN+rVV10 gave after the learned potential's quench.", "known_error": "It was 4% from the measured density (root mean square) in 45 oxide glasses and dense films.", "g_per_cm3": 7.09}, "thermal_conductivity": {"method": "Calculated by the harmonic theory of Allen and Feldman, in r²SCAN+rVV10 without spin, by our plane-wave PAW DFT code. That relaxed the cell's atoms again at its volume, to 0.003 eV/Å, and found its force constants by perturbation theory, at 500 eV and Γ. They were interpolated to 4×4×4 wavevectors, with the long-ranged forces of the Born charges. A mode's diffusivity sums its couplings to the others by the heat flux, and we gave that sum's delta function a Gaussian's standard deviation of 1.4 meV, which is four spacings of the lower half of the modes. The modes have Bose–Einstein statistics, and the structure is frozen at every temperature. Anharmonicity, the long free paths of sound waves, any electrons' heat and a film's interfaces are left out.", "known_error": "It usually reads low, and it failed its check on films. For about 55 bulk oxide glasses at room temperature, it gave a median 0.8 of the measured value, and 0.65 to 1.1 for eight in ten. About a quarter of those were measured as diffusivities, which we multiplied by our own heat capacities. For 19 oxide and nitride films the median was 0.8 too, but that range was 0.5 to 1.6, and it predicted the changes between one laboratory's films no better than assuming none. In–Zn and In–Ga–Zn oxides read 0.45 to 0.75, and no oxide of Hf or Zr could be checked. Other temperatures are nearly unchecked, and the cold values can be much lower still, as Si₃N₄'s was at 100 K.", "at_300_k_w_per_m_k": 0.739, "along_x_y_and_z_at_300_k_w_per_m_k": [0.753, 0.705, 0.758], "by_temperature_w_per_m_k": {"100 K": 0.329, "150 K": 0.47, "200 K": 0.584, "250 K": 0.672, "300 K": 0.739, "400 K": 0.827, "500 K": 0.879, "600 K": 0.911}}, "dielectric_response": {"method": "Perturbation theory in r²SCAN+rVV10 by our DFT code, on a shifted 2×2×2 mesh, with the ions' part from the harmonic modes at Γ. One soft mode can dominate that part in a cell.", "known_error": "These weren't themselves checked against measurements. In 356 oxide cells both constants were a median 2% above those of a method in VASP, whose static constant erred by about 25% against measured oxides. That one was 1.6 to 1.8 times too high for five of nine films with much La or Zr, and only 0.4 to 0.6 of the four highest measured constants, those of Nb₂O₅, SrTa₂O₆, LaLuO₃ and a bismuth borate.", "electronic_dielectric_constant": 4.68, "static_dielectric_constant": 16.5, "mean_born_charges_e": {"Al": 2.89, "Hf": 4.66, "N": -2.81, "O": -2.41, "Si": 3.31}}, "run_times": ["r²SCAN+rVV10 relaxation, perturbation theory with a field and Allen–Feldman sums in our DFT code (98 atoms): 621 s on 16 vCPUs (AMD EPYC)."]}